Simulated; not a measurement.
{"material": "amorphous Si₈₆Sr₁₄ oxynitride with 71% N", "family": "silicate glasses and oxynitrides", "design": {"base": "Si", "second": "Sr", "second_percent": 14, "third": null, "third_percent": 0, "fourth": null, "fourth_percent": 0, "nitrogen": 71}, "nominal_atomic_percent": {"N": 41.08, "O": 16.78, "Si": 36.25, "Sr": 5.9}, "method": "One cell of this glass, which learned potentials quenched from the melt and DFT then relaxed. One cell's values scatter about the glass's. Springs kept the hot anions from pairing. So fast a quench leaves more disorder than a real glass has, and the composition may really crystallise or unmix. VASP then calculated the cells in r²SCAN+rVV10 at one k-point, without spin. A cell counts as relaxed if no force is over 0.15 eV/Å. A learned potential proposes how the ions follow a strain or a field, and directions in which it slides are pinned. That can leave one cell's modulus a fifth too high. The moduli are Voigt's averages, an upper bound. Neighbours are counted within 1.32 times the cation's usual distance to its three nearest anions, and their means are over the cations. The mean bond length averages each kind of bond's median. The formation energy is from the elements' crystals and molecules, whose runs had their own cutoff and k-meshes, with no correction. The electrons' responses are plain r²SCAN's. The spectrum is of independent electrons on a finer mesh, with the empty bands raised by HSE06's shift. Tauc's line is fitted where α is 30,000 to 200,000 per cm, and no gap is given where it ends well below the cells' lowest transitions. The index is at 633 nm, from ε∞ in a finite field, with that spectrum's dispersion.", "check_against_measurements": {"summary": "Against measurements on dense films and bulk glasses of oxides and oxynitrides, this method's mean error, and its root-mean-square error in a change, were: density 1% low and 5% (45 cases); Young's modulus 18% low and 21% (29 cases); index 1% high and 3% (34 cases); dielectric constant κ 3% low and 37% (76 cases); Tauc gap 13% low and 23% (31 cases, and 1 with no value). Over amorphous materials of all sorts, they were 1% high and 2% for 50 bond lengths, and 1% high and 13% for 53 coordination numbers. No formation energy or thermal conductivity was compared.", "properties": {"density": {"bar": "met", "least_change_taken_as_resolved": "12%"}, "Young's modulus": {"bar": "missed, with an error in a change of 21% (23% among films), against a bar of 11% and 64% for predicting no change", "least_change_taken_as_resolved": "26%"}, "refractive index": {"bar": "missed, with an error in a change of 4.1% among films, against a bar of 3.5% and 19% for predicting no change", "least_change_taken_as_resolved": "7%"}, "dielectric constant κ": {"bar": "missed, with an error in a change of 37% (45% among films), against a bar of 15% and 90% for predicting no change", "least_change_taken_as_resolved": "45%"}, "Tauc gap": {"bar": "missed, with an error in a change of 23%, against a bar of 9% and 39% for predicting no change", "least_change_taken_as_resolved": "26%"}, "mean bond length": {"bar": "missed, with an error in a change of 2.7% among films, against a bar of 2% and 22% for predicting no change", "least_change_taken_as_resolved": "4%"}, "mean coordination number": {"bar": "missed, with an error in a change of 13% (15% among films), against a bar of 10% and 69% for predicting no change", "least_change_taken_as_resolved": "17%"}}}, "atoms_in_the_cell": {"N": 42, "O": 17, "Si": 37, "Sr": 6}, "density_g_per_cm3": 3.192, "youngs_modulus_gpa": 161.391, "mean_coordination": 4.349, "mean_bond_length_angstrom": 1.917, "formation_energy_ev_per_atom": -1.654, "static_dielectric_constant": 8.367, "refractive_index": 1.897, "tauc_gap_ev": 4.63, "bulk_modulus_gpa": 108.777, "shear_modulus_gpa": 64.416, "electronic_dielectric_constant": 3.504, "hse06_gap_between_levels_at_gamma_ev": 3.536, "failures": [], "structure_from_the_learned_potential": {"cubic_cell_side_angstrom": 10.817, "positions_angstrom": {"N": [[5.996, 7.7, 0.283], [5.116, 5.116, 10.309], [5.998, 4.9, 4.585], [5.318, 4.508, 1.843], [8.316, 8.693, 1.759], [7.564, 9.119, 4.64], [6.694, 2.825, 0.175], [8.318, 6.93, 6.909], [1.884, 4.617, 9.092], [3.35, 2.912, 0.136], [4.707, 4.764, 7.036], [1.838, 4.846, 6.157], [0.749, 2.442, 5.782], [3.238, 1.165, 5.471], [6.75, 0.894, 8.58], [7.832, 0.799, 2.134], [7.517, 4.223, 6.899], [1.191, 7.759, 0.442], [2.62, 5.287, 1.26], [3.383, 9.525, 3.775], [1.017, 0.022, 4.463], [5.814, 7.088, 8.436], [9.585, 0.604, 8.984], [10.207, 4.626, 7.716], [9.319, 2.923, 0.987], [3.385, 7.227, 10.077], [1.272, 1.732, 10.377], [1.189, 2.248, 2.412], [9.896, 4.945, 5.298], [7.364, 9.367, 7.999], [3.321, 0.577, 1.666], [7.806, 10.01, 10.61], [3.61, 7.761, 1.921], [8.718, 7.029, 4.114], [5.426, 0.506, 3.866], [6.117, 7.392, 3.076], [2.69, 9.288, 6.326], [2.945, 2.83, 7.887], [9.855, 1.826, 3.58], [10.117, 5.166, 2.39], [7.289, 3.002, 3.067], [10.206, 0.319, 1.007]], "O": [[7.872, 5.199, 0.661], [4.355, 10.326, 8.385], [1.907, 9.267, 8.956], [4.388, 2.944, 3.684], [5.397, 9.725, 1.822], [7.806, 0.864, 5.043], [3.812, 6.561, 4.236], [0.704, 6.915, 8.733], [10.255, 5.04, 10.378], [5.7, 10.421, 6.203], [5.671, 2.494, 5.846], [1.52, 7.478, 3.734], [1.782, 0.557, 7.625], [5.567, 7.193, 5.876], [10.022, 8.732, 5.932], [8.219, 7.483, 9.689], [3.243, 6.546, 7.511]], "Si": [[2.559, 10.365, 5.054], [5.238, 8.081, 1.75], [4.663, 1.762, 4.801], [4.838, 6.47, 7.172], [8.811, 5.235, 6.74], [2.306, 3.008, 9.506], [2.357, 1.82, 1.13], [2.949, 4.706, 7.469], [7.589, 8.313, 0.143], [8.006, 10.647, 9.048], [0.657, 1.619, 4.176], [2.248, 1.857, 6.706], [9.515, 5.608, 3.808], [0.342, 4.139, 6.253], [4.307, 10.562, 2.739], [6.012, 4.081, 6.18], [10.655, 0.835, 10.229], [5.018, 6.798, 9.933], [8.165, 1.638, 3.667], [3.95, 4.481, 0.708], [6.601, 10.516, 4.879], [8.579, 10.378, 1.257], [10.37, 1.937, 1.931], [7.435, 7.651, 8.224], [5.446, 6.49, 4.404], [9.453, 4.696, 0.935], [8.658, 8.018, 5.573], [0.347, 5.321, 9.043], [2.613, 6.895, 0.819], [3.067, 7.85, 3.53], [1.785, 7.812, 9.688], [5.769, 3.815, 3.294], [7.676, 2.402, 1.437], [2.776, 10.012, 7.796], [5.942, 10.452, 7.781], [7.677, 8.083, 3.254], [6.382, 4.483, 0.487]], "Sr": [[10.182, 0.119, 6.477], [1.216, 7.345, 6.259], [5.132, 0.856, 10.597], [0.939, 9.39, 2.233], [8.14, 2.992, 8.893], [1.951, 4.791, 3.5]]}}, "structure_relaxed_by_dft": {"cubic_cell_side_angstrom": 10.805, "positions_angstrom": {"N": [[5.982, 7.696, 0.284], [5.109, 5.111, 10.295], [6.008, 4.898, 4.589], [5.32, 4.498, 1.838], [8.301, 8.681, 1.754], [7.548, 9.115, 4.63], [6.691, 2.813, 0.172], [8.312, 6.923, 6.904], [1.885, 4.613, 9.077], [3.349, 2.911, 0.138], [4.707, 4.766, 7.036], [1.837, 4.846, 6.146], [0.749, 2.433, 5.774], [3.233, 1.162, 5.465], [6.732, 0.899, 8.571], [7.839, 0.796, 2.132], [7.52, 4.206, 6.899], [1.182, 7.736, 0.444], [2.619, 5.278, 1.264], [3.393, 9.514, 3.786], [1.016, 0.01, 4.449], [5.806, 7.087, 8.427], [9.573, 0.607, 8.969], [10.207, 4.625, 7.708], [9.32, 2.922, 0.975], [3.379, 7.228, 10.075], [1.276, 1.733, 10.359], [1.192, 2.245, 2.409], [9.886, 4.94, 5.289], [7.355, 9.361, 7.975], [3.314, 0.57, 1.661], [7.802, 10.004, 10.59], [3.595, 7.76, 1.926], [8.704, 7.024, 4.11], [5.42, 0.518, 3.854], [6.105, 7.379, 3.075], [2.666, 9.276, 6.326], [2.95, 2.83, 7.869], [9.847, 1.816, 3.572], [10.119, 5.167, 2.381], [7.277, 2.991, 3.062], [10.203, 0.32, 0.997]], "O": [[7.869, 5.183, 0.655], [4.342, 10.301, 8.382], [1.886, 9.262, 8.958], [4.377, 2.959, 3.688], [5.392, 9.719, 1.824], [7.797, 0.868, 5.05], [3.807, 6.538, 4.234], [0.695, 6.914, 8.718], [10.246, 5.042, 10.363], [5.676, 10.42, 6.192], [5.662, 2.495, 5.84], [1.519, 7.459, 3.743], [1.774, 0.561, 7.621], [5.553, 7.197, 5.87], [10.01, 8.732, 5.923], [8.209, 7.479, 9.679], [3.233, 6.551, 7.503]], "Si": [[2.551, 10.349, 5.053], [5.226, 8.076, 1.753], [4.654, 1.764, 4.795], [4.829, 6.475, 7.167], [8.808, 5.231, 6.732], [2.318, 3.005, 9.492], [2.358, 1.818, 1.127], [2.946, 4.709, 7.456], [7.572, 8.309, 0.141], [7.996, 10.639, 9.026], [0.657, 1.607, 4.162], [2.246, 1.858, 6.696], [9.509, 5.607, 3.798], [0.345, 4.13, 6.247], [4.3, 10.556, 2.74], [6.009, 4.077, 6.182], [10.662, 0.813, 10.203], [5.011, 6.792, 9.923], [8.158, 1.632, 3.664], [3.948, 4.478, 0.71], [6.585, 10.513, 4.871], [8.576, 10.365, 1.25], [10.363, 1.935, 1.92], [7.427, 7.649, 8.212], [5.442, 6.48, 4.402], [9.452, 4.69, 0.931], [8.642, 8.017, 5.569], [0.352, 5.317, 9.035], [2.607, 6.886, 0.824], [3.067, 7.84, 3.54], [1.777, 7.801, 9.681], [5.772, 3.819, 3.294], [7.677, 2.4, 1.432], [2.759, 9.997, 7.795], [5.927, 10.446, 7.768], [7.663, 8.074, 3.249], [6.375, 4.471, 0.479]], "Sr": [[10.157, 0.133, 6.471], [1.196, 7.339, 6.258], [5.145, 0.838, 10.603], [0.936, 9.359, 2.234], [8.15, 2.967, 8.89], [1.969, 4.771, 3.508]]}}, "run_times": ["melt and quench on the learned potential PET-MAD-S 1.6 (with VASP's single points, to correct its pressure), 6 runs (102 atoms): 3,586 to 8,202 s each on 4 vCPUs (AMD EPYC, Intel Xeon).", "r²SCAN+rVV10 relaxation in VASP, 6 runs (102 atoms): 415 to 620 s each on 16 vCPUs (AMD EPYC).", "r²SCAN response to a field in VASP, 4 runs (102 atoms): 1,119 to 3,056 s each on 16 vCPUs (AMD EPYC).", "r²SCAN+rVV10 force constants in VASP, 4 runs (102 atoms): 362 to 670 s each on 16 vCPUs (AMD EPYC, Intel Xeon).", "r²SCAN+rVV10 elastic constants in VASP, 6 runs (102 atoms): 590 to 950 s each on 16 vCPUs (AMD EPYC, Intel Xeon).", "HSE06 levels in VASP, 4 runs (102 atoms): 102 to 177 s each on 16 vCPUs (AMD EPYC, Intel Xeon).", "r²SCAN optical spectrum in VASP, 4 runs (102 atoms): 405 to 576 s each on 16 vCPUs (AMD EPYC, Intel Xeon)."]}